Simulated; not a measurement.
{"formula": "La2MgRu2", "space_group": "C2/c", "property": "optical response and colour of a metal", "method": {"name": "r²SCAN", "program": "dft", "known_error": "In our tests on 21 metals, its reflectance near 633 nm missed the measured one by 4 percentage points in the median, but by 19 to 28 in copper, TiN and AuAl₂, and in an earlier test by 38 in VN."}, "notes": ["The spectrum is that of independent particles, without local fields or spin–orbit coupling. The free electrons' damping isn't calculated, but taken as 0.1 eV. The transitions between bands are smeared by 0.1 eV, and their lifetimes, which would smooth peaks and dips, are left out.", "A reflectance is a flat surface's at normal incidence, and the colour is that of its mirror reflection in daylight. They and ε are means over polarisations. The film is free-standing and has that mean ε, and the sunlight is AM1.5G. The sphere is far smaller than the wavelength, and a value for a range is a mean over photon energy.", "r²SCAN misplaces the f levels of La, so the transitions from or to them are unreliable.", "The lowest plasmon is taken as the first energy at which ε₁ rises through zero with an ε₂ under 2, or under 5 if that zero is sharp. The strongest peak of energy loss can lie far higher. Over 8 eV ε₁ often grazes zero, so the plasmon can be many eV wide, and another zero could have counted. Its energy hasn't been tested against measurement."], "values": {"unscreened_plasma_energy_of_free_electrons_eV": 1.65, "least_unscreened_plasma_energy_over_polarisations_eV": 1.39, "polarisation_of_plasmon_and_onset": "in the direction in which the crystal conducts best", "lowest_plasmon_eV": 13.33, "interband_onset_eV": null, "reflectance_percent": {"450 nm": 53, "550 nm": 51, "633 nm": 52, "650 nm": 52}, "permittivity_at_633_nm": {"ε1": 5.0, "ε2": 23}, "interband_ε2": {"0.5 eV": 63, "0.75 eV": 34, "1 eV": 26, "1.25 eV": 27, "1.5 eV": 30, "2 eV": 23, "3 eV": 17, "5 eV": 7.8}, "colour_CIELAB": {"L*": 77, "a*": 1, "b*": -1, "C*": 1}, "sunlight_absorbed_by_an_opaque_piece_percent": 46, "daylight_through_a_10_nm_film_percent": 20, "width_of_hyperbolic_range_eV": 0.0, "absorption_of_a_small_sphere_in_water_um2_per_um3": {"400 to 700 nm": 12, "700 to 1350 nm": 4.4}, "mean_interband_ε2_from_800_to_2500_nm": 33}, "structure": {"cell": {"a": 10.898, "b": 5.352, "c": 8.379, "beta": 107.48}, "sites": [["La", "8f", 0.1517, 0.108, 0.1317], ["Mg", "4e", 0, 0.5747, 0.25], ["Ru", "8f", 0.1408, 0.3236, 0.5321]], "relaxed_in": "r²SCAN", "starting_structure": "a calculated one from the Alexandria database"}, "ground_state": {"method": "r²SCAN", "program": "dft", "energy_above_hull_meV_per_atom": 27, "magnetic_order": "none"}, "notes_on_the_results": {"notes": ["The free electrons' plasma energy is 1.65 eV (1.8 along b, 1.7 at 8° from a and 1.4 nearly perpendicular to the ab plane). The plasmon is given for light polarised in the direction in which the crystal conducts best. That polarisation's ε₁ first rises through zero at 0.10 eV, but with an ε₂ of 196 that is too damped to count as a plasmon. The lowest zero that is sharp, or has little loss, is the plasmon at 13.33 eV.", "For light polarised in the direction in which the crystal conducts best, the ε₂ of the transitions between bands is already over 1 at 0.3 eV, the lowest energy that is looked at, so no onset is given. A clear window, in which it stays under 1 just above the plasmon, is looked for only where the plasmon lies under 5 eV.", "At 633 nm, by axis, ε is 4.3 + 29i along b, 4.5 + 22i at 39° from a and 6.2 + 18i at 21° from c. Depending on the polarisation, the reflectance runs from 46 to 58%, a contrast of 12 points.", "The absorption of a small sphere of it in water has no strong, clear peak between 0.5 and 5 eV, but rises to 72 μm² per μm³ by 5 eV. The sphere's plasmon needs ε₁ near −3.5 and a small ε₂.", "From 2.40 eV to 3.32 eV, ε₁ is negative for one polarisation and positive for another, and that is the widest of several such stretches. But to count as hyperbolic it has to be larger in size than ε₂ in both, and no such range is 0.05 eV wide. Within that stretch it comes nearest at 2.71 eV, where ε is −2.6 + 22i along b and 2.6 + 20i at 16° from c."]}, "run_times": {"this_property": ["r²SCAN single point with independent-particle optics (10 atoms, 288 k-points, 144-point k-mesh for the optics, 199 bands, k·p interpolation between the k-points): 80 s on 16 vCPUs (AMD EPYC)."]}}